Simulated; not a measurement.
{"formula": "BiCuOSe", "space_group": "P4/nmm", "property": "point defect", "of": {"defect": "O vacancy"}, "method": {"name": "HSE06 supercell at one k-point, with the atoms held where r²SCAN left them after a search in PBEsol, and corrected for its size", "program": "VASP 6.6.1, with our DFT code for the band gap and the permittivities, and pydefect 0.10.1 for the correction", "known_error": "Seven anion vacancies' levels were 0.5 eV from measured ones on average."}, "notes": ["Charges from +2 to 0 were calculated, in a supercell of 64 atoms whose images lie 11.1 Å apart. There, at one mean-value k-point, away from Γ, VASP relaxed five defect structures with PBEsol, and then, with r²SCAN, the best at each charge that the defect held. A relaxation stops, often at its first step in the second functional, once it is predicted to gain under 4 meV more in the first or 8 meV in the second, and that gain is counted. One that runs out of steps may have up to 50 meV left. The size correction (after Kumagai and Oba) uses a static permittivity of 40 to 136 by axis.", "The remaining notes are on the crystal's structure and ground state.", "The ground state's two gaps alone don't show whether spin–orbit coupling has inverted the bands.", "r²SCAN puts Cu's and Ag's filled d levels too high, so such a compound's gap is typically 0.6 to 1.1 eV too narrow, and can close.", "With spin–orbit coupling a gap in r²SCAN is usually too narrow, unless the bands are inverted, so it needn't be nearer the real one than the gap without."], "caution": "Some of these results are doubtful; see the notes after them.", "values": {"host_band_gap_eV": 1.13, "stable_charges": [0], "further_charges_may_be_stable": true, "transition_levels": []}, "structure": {"origin_choice": 2, "cell": {"a": 3.916, "c": 9.035}, "sites": [["Bi", "2c", 0.25, 0.25, 0.3612], ["Cu", "2a", 0.75, 0.25, 0], ["O", "2b", 0.75, 0.25, 0.5], ["Se", "2c", 0.25, 0.25, 0.8276]], "relaxed_in": "r²SCAN", "starting_structure": "a calculated one from the Materials Project"}, "ground_state": {"method": "r²SCAN", "program": "our DFT code", "energy_above_hull_meV_per_atom": 0, "magnetic_order": "none"}, "notes_on_the_results": {"notes": ["VASP then ran HSE06 on one of the defect's structures and on the perfect cell, with the atoms held. Those are the states that were stable in r²SCAN or might become so, and the hybrid hasn't tested any other charge. The valence-band top is the perfect cell's highest level, moved by r²SCAN's step from its k-point to the true top, and the gap of 1.1 eV is HSE06's by our DFT code. These values leave out spin–orbit coupling, which narrows the ground state's gap by 0.35 eV.", "The defect is neutral at every Fermi level, with no level found in the gap. No positive state was found to be stable in the gap. No negative state was found to be stable in the gap.", "Counting from the valence-band top, the study from r²SCAN's energies, in the same gap, has no level in the gap.", "At a charge of 0, its 4 nearest Bi (at first 2.33 Å away) move about 0.05 Å inwards, and its 4 nearest O (at first 2.77 Å away) move about 0.05 Å outwards.", "No run was made at a negative charge, since the search stops where PBEsol shows no level of the defect's own for more electrons, so such a state isn't ruled out."]}, "run_times": {"this_property": ["Our DFT code, r²SCAN single point (8 atoms, 64 k-points): 7 s on 4 vCPUs (Intel Xeon).", "Our DFT code, r²SCAN single point (8 atoms, 256 k-points): 6 s on 4 vCPUs (Intel Xeon).", "Our DFT code, HSE06 single point with band energies (8 atoms, 147 k-points, bands at 6 k-points): 1.7 min on 16 vCPUs (Intel Xeon).", "Our DFT code, r²SCAN single point with band energies (8 atoms, 128 k-points, bands at 4 k-points): 8 s on 4 vCPUs (Intel Xeon).", "Our DFT code, r²SCAN DFPT Γ-point phonons, permittivity and Born charges with their ground state (8 atoms, 256 k-points, 1,014-point k-mesh for the density and further k-points of its own for the field's response): 2.1 min on 4 vCPUs (AMD EPYC 9R45).", "Our DFT code, r²SCAN DFPT Γ-point phonons with their ground state (8 atoms, 1,152 k-points): 6 s on one H100 GPU.", "pydefect, finite-size charge corrections, 3 runs: 2 to 4 s each on 4 vCPUs (AMD EPYC), summing to 9 s.", "Its runs, timed or not, include those on the perfect crystal, and the semilocal search for the defect's structures."]}}